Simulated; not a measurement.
{"formula": "Y3ZnSn2", "space_group": "Pnma", "property": "orbital make-up of the electronic states", "method": {"name": "r²SCAN, with Löwdin's projections of the states", "program": "our DFT code", "known_error": "In our tests on 61 crystals, our DFT code and VASP agreed within 0.05 eV on a centre and 1 point on a share nine times in ten, but another choice of orbitals often changes a share by 10 to 60% of itself, and typically moves a centre by 0.1 eV, or by 0.3 for an early metal's d and 0.7 for a metal's p."}, "notes": ["Our DFT code projects the states on free atoms' orbitals, made orthogonal by Löwdin's method, and our own script averages over energy, so counts and shares are approximate.", "A shell's centre is the mean energy of the middle 80% of its filled states, over all its element's atoms, and its marks are the means around their 10% and 90% points. Its count includes its share of the bonds, so a formally empty shell has one too.", "In our tests against measurement (in arXiv:1505.05245 and arXiv:2007.11150), r²SCAN put the d states of Zn and Cd 1.6 to 3.2 eV too high.", "Energies are from the Fermi level, and states are counted down to −17 eV. A shell may have gaps between its marks, so its centre is a mean and needn't be a level. Weight in a distant band can pull a mark far out, and the centre too.", "Densities of states are of both spins, and are converged to about 5%, except beside narrow peaks and in dips. Those at the Fermi level are averaged over about 0.1 eV, so beside a steep edge they take in its tail.", "The rest of the states lies in shells that aren't named, such as most elements' outer s, or in no orbital, as between the atoms. Most metals' empty p shells aren't projected on, so their neighbours' counts and shares take in part of that weight.", "The d shell of Y is wide enough to take in part of the neighbours' states, so its weight in the filled states and at the Fermi level can be too high.", "These states are calculated without spin–orbit coupling, which would split Sn 5p."], "caution": "The crystal's structure or ground state is in some doubt; see the notes after the results.", "structure": {"cell": {"a": 12.039, "b": 4.434, "c": 11.856}, "sites": [["Y", "4c", 0.0516, 0.25, 0.1247], ["Y", "4c", 0.2115, 0.25, 0.7994], ["Y", "4c", 0.3694, 0.25, 0.0645], ["Zn", "4c", 0.1424, 0.25, 0.3555], ["Sn", "4c", 0.3127, 0.25, 0.5038], ["Sn", "4c", 0.4834, 0.25, 0.8203]], "relaxed_in": "r²SCAN", "starting_structure": "a guess, made by putting other elements into a known structure and scaling its cell"}, "values": {"filled_shells": {"Y 4d": {"electrons_per_atom": 2.1, "centre_eV": -1.81, "lower_mark_eV": -6.0, "upper_mark_eV": -0.3}, "Zn 3d": {"electrons_per_atom": 9.9, "centre_eV": -7.68, "lower_mark_eV": -8.1, "upper_mark_eV": -7.3}, "Sn 5s": {"electrons_per_atom": 1.4, "centre_eV": -7.76, "lower_mark_eV": -8.9, "upper_mark_eV": -5.0}, "Sn 5p": {"electrons_per_atom": 3.4, "centre_eV": -2.33, "lower_mark_eV": -4.5, "upper_mark_eV": -1.1}}, "states_at_the_fermi_level_per_eV_per_atom": 0.51, "mean_states_per_eV_per_atom_in_ranges_from_the_fermi_level": {"−1.5 to 0 eV": 0.57, "−0.3 to 0 eV": 0.44, "0 to 0.3 eV": 0.61, "0 to 1.5 eV": 0.6}, "shares_at_the_fermi_level_percent": {"Y 4d": 82, "Sn 5p": 7, "the rest": 10}, "states_at_the_fermi_level_per_eV_per_atom_of_its_element": {"Y 4d": 0.84, "Zn 3d": 0.011, "Sn 5s": 0.007, "Sn 5p": 0.11}}, "ground_state": {"method": "r²SCAN", "program": "our DFT code", "energy_above_hull_meV_per_atom": 37, "magnetic_order": "ferromagnetic", "kind_of_order_is_decided_in_this_method": false}, "notes_on_the_results": {"notes": ["Within 1.5 eV of the Fermi level the density of states, per eV and atom and averaged over about 0.1 eV, is highest (0.84) at −1.40 eV. It stays above half of that from −2.43 to −1.07 eV, which reaches beyond those 1.5 eV. Within 1.5 eV of the Fermi level it is lowest (0.36) at −1.00 eV.", "The remaining notes are on the crystal's structure and ground state.", "The magnetic order is undecided, since the lowest states are too close to rank with confidence. DFT often gives a metal weak moments that the real one lacks, so this one's may not be real."]}, "run_times": {"this_property": ["Our DFT code, r²SCAN single point with density of states (24 atoms, 72 k-points, 540-point k-mesh for the density of states, spin-polarised): 7.3 min on 16 vCPUs (Intel Xeon)."]}}